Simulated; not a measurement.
{"material": "rutile TiO₂ with 1 La for Ti and 1 V for Ti in 8 formula units, in the lowest arrangement found, stress-free", "wanted": "its energy against competing phases", "series": ["rutile TiO₂ with 1 M for Ti and 1 V for Ti in 8 formula units, in the lowest arrangement found, stress-free: M changes", "rutile TiO₂ with 1 La for Ti in 8 formula units, made neutral, in the lowest arrangement found, stress-free: what makes it neutral changes", "rutile TiO₂ with 1 La for Ti and 1 M for Ti in 8 formula units, in the lowest arrangement found, stress-free: M changes", "rutile TiO₂ with n times 1 La for Ti and 1 V for Ti, in the lowest arrangement found, stress-free: the share changes"], "method": "Plane-wave PAW DFT in VASP 6.6.1 (a patched build, r10 and r13), at 0 K and without spin, in a neutral periodic cell, Ti₆LaVO₁₆. It has a cutoff of 600 eV, mostly the GW potentials, a correction for Pulay stress, and 16 k-points, moved a quarter of a step off Γ. The learned potential PET-MAD relaxed all 4 distinct arrangements of the added and missing atoms. It then searched for distortions from 37 shaken starts, and PBEsol relaxed its lowest 3 minima and went on from the lowest. As the cell repeats, its added La and V atoms form endless rows of sites under 4.7 Å apart. Each functional relaxed the atoms and the lattice itself, and went on downhill wherever a vibration at Γ was unstable, alone or with a strain, whose stiffness was taken from the learned potential. So only distortions with this cell's period were tried. Each other phase has its own search and relaxations, in a cell and on a k-mesh of its own. The α-PbO₂-type cell had no test of its vibrations in DFT. PBEsol had put another form of the anatase cell, with 2.6% less volume, within 15 meV per formula unit of its own, so r²SCAN+rVV10 and the LDA then relaxed it too. That gave no minimum of this phase over 0.5 meV per formula unit below the one that each functional already had, which may be such a form itself. HSE06's energies are for the r²SCAN+rVV10 structures, as PBEsol's on a fine k-mesh plus the hybrid's change from it on a coarse one.", "definitions": "A formula unit is that of the undoped host, TiO₂, with its share of any added or missing atoms. Energies have no zero-point or thermal part, and no surfaces. A cell's framework is the bonds of the cations on Ti's sites, up to 1.3 times each one's mean length. The cell counts as its phase while it keeps most of the ideal framework's bonds, gains few others, and keeps roughly its shape, so it may be tilted, distorted, or rebuilt around a dopant. Coordinations are Hoppe's effective ones.", "known_errors": ["Against measurements, where the first method is judged by marks that were set beforehand.", "The enthalpy from undoped rutile to anatase, brookite and α-PbO₂-type TiO₂, in r²SCAN+rVV10, PBEsol, the LDA and HSE06: 3 changes are off by 169%, 287%, 240% and 305% of their mean size (mark 50%); the sign is right in 0, 0, 0 and 0 of 3 (mark 100%). That misses.", "Every method here puts undoped anatase, brookite and α-PbO₂-type TiO₂ below rutile, though all three are measured to lie above it.", "In four cases, finer k-meshes moved these energies by up to 1.5 meV per formula unit (6% of that difference), and HSE06's by up to 4 meV (1% of that one).", "A doped cell is one arrangement, and not an average over them. So the arrangement, and the cell's shape, can decide the sign of a change, and of a trend with the share.", "The learned potential slightly favours polar forms. Of the first 135 cells that were searched again from another seed, two ended lower, by 1 and 4 meV per formula unit. "], "doubts": ["Some of these results are doubtful; see the notes after them."], "the anatase phase's energy over the rutile one's, in meV per formula unit": {"r²SCAN+rVV10": -36.8, "PBEsol": -68.8, "LDA": -73.5, "HSE06": -83.5, "methods_agree_on_the_sign": "yes"}, "the α-PbO₂-type phase's energy over the rutile one's, in meV per formula unit": {"r²SCAN+rVV10": -63.8, "PBEsol": -26.9, "LDA": -79.2, "HSE06": 24.3, "methods_agree_on_the_sign": "no"}, "changes": {"from": "rutile TiO₂, stress-free", "the anatase phase's energy over the rutile one's, in meV per formula unit": {"r²SCAN+rVV10": -32.5, "PBEsol": -6.0, "LDA": -38.9, "HSE06": 7.8, "methods_agree_on_the_sign": "no"}, "the α-PbO₂-type phase's energy over the rutile one's, in meV per formula unit": {"r²SCAN+rVV10": -37.2, "PBEsol": -4.5, "LDA": -50.7, "HSE06": 30.5, "methods_agree_on_the_sign": "no"}}, "each_phase_in_r²SCAN+rVV10": {"rutile": {"space_group": "P1", "a_b_c_A": [4.824, 4.84, 3.098], "volume_per_formula_unit_A3": 35.81, "mean_bond_A_and_coordination": {"Ti": [1.909, 5.0], "La": [2.38, 6.0], "V": [1.744, 3.7]}, "framework's_bonds": {"ideal": 48, "lost": 5, "new": 1}, "largest_shift_from_an_ideal_site_A": 0.57, "HSE06_gap_eV": 3.71}, "anatase": {"space_group": "Cm", "a_b_c_A": [3.815, 3.724, 10.556], "volume_per_formula_unit_A3": 37.47, "mean_bond_A_and_coordination": {"Ti": [1.933, 5.6], "La": [2.362, 5.8], "V": [1.776, 4.5]}, "framework's_bonds": {"ideal": 48, "lost": 2, "new": 0}, "largest_shift_from_an_ideal_site_A": 0.67, "HSE06_gap_eV": 3.47}, "α-PbO₂-type": {"space_group": "P1", "a_b_c_A": [4.707, 5.623, 4.938], "volume_per_formula_unit_A3": 32.66, "mean_bond_A_and_coordination": {"Ti": [1.932, 5.1], "V": [1.758, 4.0], "La": [2.356, 6.3]}, "framework's_bonds": {"ideal": 48, "lost": 1, "new": 2}, "largest_shift_from_an_ideal_site_A": 0.51, "HSE06_gap_eV": 3.71}}, "notes_on_the_results": {"doubts": ["The rutile cell is partly rebuilt, since its framework has 1 bond that the ideal phase lacks.", "The α-PbO₂-type cell is partly rebuilt, since its framework has 2 bonds that the ideal phase lacks."]}, "run_times": ["a search with the learned potential PET-MAD, 3 runs (24 atoms): 100 to 129 s each on 16 vCPUs (AMD EPYC, Intel Xeon).", "PBEsol relaxation in VASP, 16 runs (24 atoms): 137 to 1,314 s each on 16 vCPUs (AMD EPYC, Intel Xeon).", "PBEsol forces on displaced atoms in VASP, 18 runs (24 atoms): 925 to 1,700 s each on 16 vCPUs (AMD EPYC, Intel Xeon).", "r²SCAN+rVV10 relaxation in VASP, 6 runs (24 atoms): 420 to 1,471 s each on 16 vCPUs (AMD EPYC, Intel Xeon).", "PBEsol permittivity and Born charges by perturbation theory in VASP, 3 runs (24 atoms): 1,209 to 1,886 s each on 16 vCPUs (AMD EPYC).", "r²SCAN+rVV10 forces on displaced atoms in VASP, 12 runs (24 atoms): 997 to 2,074 s each on 16 vCPUs (AMD EPYC).", "LDA relaxation in VASP, 4 runs (24 atoms): 145 to 874 s each on 16 vCPUs (AMD EPYC).", "LDA forces on displaced atoms in VASP, 7 runs (24 atoms): 135 to 940 s each on 16 vCPUs (AMD EPYC, Intel Xeon).", "r²SCAN+rVV10 relaxation under constant forces in VASP, 2 runs (24 atoms): 1,244 to 1,720 s each on 16 vCPUs (AMD EPYC).", "r²SCAN+rVV10 levels on a fine mesh in VASP (24 atoms): 621 s on 16 vCPUs (Intel Xeon).", "PBEsol relaxation under constant forces in VASP, 2 runs (24 atoms): 323 to 515 s each on 16 vCPUs (AMD EPYC).", "PBEsol levels on a fine mesh in VASP, 4 runs (24 atoms): 239 to 609 s each on 16 vCPUs (AMD EPYC, Intel Xeon).", "LDA permittivity and Born charges by perturbation theory in VASP (24 atoms): 3,645 s on 16 vCPUs (AMD EPYC).", "LDA relaxation under constant forces in VASP, 2 runs (24 atoms): 224 to 249 s each on 16 vCPUs (Intel Xeon).", "LDA levels on a fine mesh in VASP (24 atoms): 484 s on 16 vCPUs (AMD EPYC).", "HSE06 single point in VASP, 3 runs (24 atoms): 704 to 1,030 s each on 32 vCPUs (AMD EPYC).", "dielectric-dependent hybrid single point in VASP (24 atoms): 570 s on 32 vCPUs (Intel Xeon).", "a search with the learned potential PET-MAD (24 atoms): 265 s on 32 vCPUs (AMD EPYC)."]}